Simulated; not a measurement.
{"formula": "CsPu2F7", "space_group": "Cmmm", "property": "electric field gradients and quadrupole couplings", "method": {"name": "r²SCAN+U (U = 1 eV on Pu)", "program": "dft", "known_error": "In our tests on 74 crystals, none a known magnet or with a U, 83 quadrupole couplings lay typically 10% from the measured ones, but small ones can be far off, and in four salts with nearly degenerate d orbitals Fe's Mössbauer splittings were mostly 1.6 to 3 times too large."}, "notes": ["The gradients are for atoms at rest. Vzz is the tensor's principal value of largest size. A coupling is the size of eQVzz/h, for the isotope's tabulated quadrupole moment Q (Stone, IAEA, INDC(NDS)-0833, 2021). A site's number counts its element's sites in the structure's order.", "Spin–orbit coupling is left out, which can move the gradients at and beside Pu. In our tests it moved some heavy elements' by next to nothing, and Bi's in Bi₂Se₃ by over half.", "The gradients are those of the magnetic state, whose order, uneven filling of the orbitals or slight distortion can give a site a gradient or an asymmetry that the structure's symmetry forbids. Where it makes a site's atoms differ, the largest is given. An NQR line leaves out the hyperfine field of that order, which would split it.", "The remaining notes are on the crystal's structure and ground state.", "With spin–orbit coupling a gap in r²SCAN+U is usually too narrow, so it needn't be nearer the real one than the gap without.", "r²SCAN+U can choose the wrong magnetic order, or give one to a crystal that really has none."], "caution": "The crystal's structure or ground state is in some doubt; see the notes after the results.", "structure": {"cell": {"a": 7.357, "b": 12.15, "c": 4.58}, "sites": [["Cs", "2a", 0, 0, 0], ["Pu", "4j", 0, 0.3095, 0.5], ["F", "2c", 0.5, 0, 0.5], ["F", "4i", 0, 0.2987, 0], ["F", "8q", 0.1867, 0.1484, 0.5]], "relaxed_in": "r²SCAN+U (U = 1 eV on Pu)", "starting_structure": "a calculated one from the Alexandria database"}, "values": {"sites": {"Cs": {"Vzz_1e21_V_per_m2": -7.73, "asymmetry": 0.71, "Vzz_axis": "along c", "isotope": "133Cs", "quadrupole_coupling_size_MHz": 0.641, "highest_NQR_line_MHz": 0.13}, "Pu": {"Vzz_1e21_V_per_m2": null}, "F1": {"Vzz_1e21_V_per_m2": 2.83, "asymmetry": 0.8}, "F2": {"Vzz_1e21_V_per_m2": 3.98, "asymmetry": 0.11}, "F3": {"Vzz_1e21_V_per_m2": 1.36, "asymmetry": 0.77}}}, "ground_state": {"method": "r²SCAN+U", "program": "dft", "energy_above_hull_meV_per_atom": 51, "magnetic_order": "antiferromagnetic"}, "notes_on_the_results": {"notes": ["In 10²¹ V/m², Vzz comes out as +6.63 (asymmetry 0.56) at Pu. That isn't given as a value, since the f shell may be partly filled, and this calculation can't be relied on for which of its orbitals are filled.", "The remaining notes are on the crystal's structure and ground state.", "The ground state's moments on plutonium are the spins alone, without the orbital moments that spin–orbit coupling brings. The real moments on plutonium, and their order, may be quite different, or they may vanish.", "The electrons with a U may settle in several states, and this is the lowest that a search found in this cell."]}, "run_times": {"this_property": ["r²SCAN+U single point with electric field gradients (20 atoms, 96 k-points, spin-polarised): 42 s on 16 vCPUs (Intel Xeon)."]}}